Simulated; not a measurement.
{"title": "Ga dissolved in NiSi", "series": ["Ga in silicides, between the sites", "Ga in silicides, on a metal's site", "Ga in silicides, on a non-metal's site", "Guests in NiSi, between the sites", "Guests in NiSi, on the Ni site", "Guests in NiSi, on the Si site"], "method": "Plane-wave PAW DFT in our DFT code, in a neutral periodic cell of the ideal crystal, of fixed size, at 0 K, with no zero-point energy or spin–orbit coupling. The learned potential PET-MAD-S 1.6 proposed starting structures, and gives none of the values. r²SCAN relaxed them with quicker settings: a 2×2×2 k-mesh, a smearing of 0.2 eV, coarser grids, larger cores for a host's late metals, and plane waves that fade out around 390 eV. r²SCAN's energies are single points at those structures, on a 6×6×6 mesh (interpolated from a coarser one) with that cutoff at 510 eV and a search for lower electronic and magnetic states, and are extrapolated from a smearing of 0.1 eV to none. PBEsol, RPBE and optB86b-vdW gave single points on the coarse mesh, with spin only where r²SCAN has moments and with those structures stretched to each one's own lattice, and take r²SCAN's correction for the mesh.", "definitions": "A solution energy is that of putting one guest atom in the crystal, and is positive where that costs energy. The guest comes from orthorhombic (α) Ga. A removed host atom goes to a reservoir at either of two limits. Each is where the host meets that pure element (face-centred cubic Ni; diamond-cubic Si) or, if that comes first, where the other element's vacancies cost nothing. Each method has its own limits, which are named as in r²SCAN. These are outer bounds, which ignore antisites, the host's other compounds and any that the guest would form. A relaxation volume is by how much the defect would swell the crystal at a fixed shape (which the bulk modulus also assumes), from the cell's pressure. The strain energy is roughly what that swelling would take off the solution energy, and hasn't been taken off. A route's highest saddle includes the making of any vacancy, and so is its activation energy in equilibrium, along its easiest direction. Routes and sites that aren't listed aren't compared, and may be lower.", "known_errors": "These solution energies haven't been checked against measurements. Interstitials' barriers in compounds haven't been checked against measurements. In compounds, activation energies were on average 51% off the measured ones, and 9 of 10 were too high. That misses our mark for the values. In tests, a final mesh 1.6 times as dense moved 9 solution energies by 0.03 eV on average (0.9% of their size, and 0.06 eV at most). Cells of twice the size moved 15 solution energies by 0.05 eV on average (1.4% of their size, and 0.19 eV at most). VASP in our DFT code's place moved 9 solution energies by 0.01 eV on average (0.3% of their size, and 0.03 eV at most).", "doubts": ["Some of these results are doubtful; see the notes after them."], "host": {"name": "NiSi", "structure": "MnP type", "space_group": "Pnma (62)", "r²SCAN lattice constants, Å": [5.113, 3.343, 5.57], "r²SCAN bulk modulus, GPa": 182, "supercell": "96 sites, at least 11.14 Å from their images", "formation energy, eV per atom": {"r²SCAN": -0.47, "PBEsol": -0.59, "RPBE": -0.46, "optB86b-vdW": -0.49}, "r²SCAN mean Bader charges, e": {"Ni": -0.53, "Si": 0.53}, "r²SCAN chemical potentials, in eV from the pure elements'": {"Ni-rich": {"Ni": 0.0, "Si": -0.95}, "Si-rich": {"Ni": -0.95, "Si": 0.0}}}, "sites": {"on the Ni site": {"solution energy, eV": {"against pure Ni": {"r²SCAN": 2.76, "PBEsol": 2.67, "RPBE": 2.62, "optB86b-vdW": 2.68}, "Ni-rich": {"r²SCAN": 2.76, "PBEsol": 2.67, "RPBE": 2.62, "optB86b-vdW": 2.68}, "Si-rich": {"r²SCAN": 1.82, "PBEsol": 1.49, "RPBE": 1.7, "optB86b-vdW": 1.7}}, "agreement": "r²SCAN, PBEsol, RPBE and optB86b-vdW put its value against pure Ni from 2.62 to 2.76 eV, a spread of 5% of r²SCAN's value.", "in r²SCAN": {"guest's nearest atoms' distances, Å": {"Si": [2.42, 2.48, 2.49, 2.52, 2.53, 2.57], "Ni": [2.57, 2.64, 2.64, 2.64]}, "guest's Bader charge, e": 0.23, "guest's Bader volume, Å³": 12.5, "guest's moment, μB": 0.0, "relaxation volume, Å³": 8.3, "those distances in the perfect crystal, Å": {"Si": [2.26, 2.31, 2.31, 2.36, 2.39, 2.39], "Ni": [2.65, 2.65, 2.69, 2.69]}, "guest's distance from the site, Å": 0.05, "largest move of a host atom, Å": 0.18, "strain energy of the fixed cell, eV": 0.03, "atoms around the guest (x y z from it, Å)": "Si 1.83 0.00 1.59; Si 1.01 1.78 -1.41; Si 1.01 -1.78 -1.41; Si -1.68 -1.78 0.60; Si -1.68 1.79 0.60; Ni -2.47 0.00 -0.70; Si -0.92 0.00 -2.40; Ni 2.54 0.00 -0.70; Ni 0.09 1.66 2.06; Ni 0.09 -1.66 2.06; Ni 0.01 -3.34 -0.05; Ni 0.01 3.34 -0.05; Si -0.87 0.00 3.35"}}, "on the Si site": {"solution energy, eV": {"against pure Si": {"r²SCAN": 0.15, "PBEsol": 0.33, "RPBE": 0.18, "optB86b-vdW": 0.16}, "Ni-rich": {"r²SCAN": -0.8, "PBEsol": -0.85, "RPBE": -0.74, "optB86b-vdW": -0.82}, "Si-rich": {"r²SCAN": 0.15, "PBEsol": 0.33, "RPBE": 0.18, "optB86b-vdW": 0.16}}, "agreement": "r²SCAN, PBEsol, RPBE and optB86b-vdW put its value against pure Si from 0.15 to 0.33 eV, a spread of 120% of r²SCAN's value.", "in r²SCAN": {"guest's nearest atoms' distances, Å": {"Ni": [2.35, 2.38, 2.38, 2.43, 2.43, 2.47], "Si": [2.68, 2.68]}, "guest's Bader charge, e": 0.44, "guest's Bader volume, Å³": 12.1, "guest's moment, μB": 0.0, "relaxation volume, Å³": 2.2, "those distances in the perfect crystal, Å": {"Ni": [2.26, 2.31, 2.31, 2.36, 2.39, 2.39], "Si": [2.65, 2.65]}, "guest's distance from the site, Å": 0.06, "largest move of a host atom, Å": 0.1, "strain energy of the fixed cell, eV": 0.0, "atoms around the guest (x y z from it, Å)": "Ni -1.70 0.00 1.62; Ni 1.02 1.75 -1.25; Ni 1.02 -1.76 -1.25; Ni -1.62 1.73 -0.54; Ni -1.62 -1.73 -0.54; Ni 0.92 0.00 2.29; Si 1.85 1.67 0.98; Si 1.85 -1.68 0.98; Si -2.53 0.00 -1.77; Si 2.56 0.00 -1.78; Si -0.70 -1.68 -2.72; Si -0.70 1.68 -2.72; Si 0.02 3.34 0.07; Si 0.02 -3.34 0.07; Si -0.70 -1.66 2.84; Si -0.70 1.66 2.84; Ni 0.90 0.00 -3.31"}}, "added, as an interstitial": {"solution energy, eV": {"r²SCAN": 2.73, "PBEsol": 2.64, "RPBE": 2.6, "optB86b-vdW": 2.67}, "agreement": "r²SCAN, PBEsol, RPBE and optB86b-vdW put it from 2.60 to 2.73 eV, a spread of 5% of r²SCAN's value.", "in r²SCAN": {"form": "The guest is on a site of Ni, 0.07 Å from its centre. An atom of Ni (2.4 Å from the guest) lies off the sites, 2.15 Å from an atom of Si.", "guest's nearest atoms' distances, Å": {"Ni": [2.38, 2.57, 2.62, 2.62, 2.79], "Si": [2.44, 2.5, 2.5, 2.67, 2.68, 2.8]}, "guest's Bader charge, e": 0.39, "guest's Bader volume, Å³": 12.3, "guest's moment, μB": 0.0, "relaxation volume, Å³": 20.7, "atoms around the guest (x y z from it, Å)": "Ni -1.00 0.00 2.16; Si -1.85 0.00 -1.59; Si 1.65 1.78 -0.57; Si 1.65 -1.78 -0.57; Ni 2.47 0.00 0.71; Ni -0.12 -1.67 -2.02; Ni -0.12 1.67 -2.02; Si -1.07 -2.01 1.40; Si -1.07 2.01 1.41; Ni -2.72 0.00 0.60; Si 1.12 0.00 2.56; Ni -0.02 3.38 0.02; Ni -0.02 -3.39 0.02; Si 0.84 0.00 -3.31", "strain energy of the fixed cell, eV": 0.21}}}, "compared": {"Ni-rich": {"lowest of these sites": {"r²SCAN": "Si site", "PBEsol": "Si site", "RPBE": "Si site", "optB86b-vdW": "Si site"}, "each route's highest saddle over the guest on its lowest site, eV": {"as an interstitial": {"r²SCAN": 4.87, "PBEsol": 4.87, "RPBE": 4.58, "optB86b-vdW": 4.82}, "by Si vacancies": {"r²SCAN": 2.23, "PBEsol": 2.56, "RPBE": 1.97, "optB86b-vdW": 2.3}}, "lowest of these routes": {"r²SCAN": "by Si vacancies", "PBEsol": "by Si vacancies", "RPBE": "by Si vacancies", "optB86b-vdW": "by Si vacancies"}}, "Si-rich": {"lowest of these sites": {"r²SCAN": "Si site", "PBEsol": "Si site", "RPBE": "Si site", "optB86b-vdW": "Si site"}, "each route's highest saddle over the guest on its lowest site, eV": {"as an interstitial": {"r²SCAN": 3.93, "PBEsol": 3.69, "RPBE": 3.65, "optB86b-vdW": 3.84}, "by Si vacancies": {"r²SCAN": 3.18, "PBEsol": 3.74, "RPBE": 2.9, "optB86b-vdW": 3.28}}, "lowest of these routes": {"r²SCAN": "by Si vacancies", "PBEsol": "as an interstitial", "RPBE": "by Si vacancies", "optB86b-vdW": "by Si vacancies"}}}, "notes_on_the_results": {"doubts": ["The route by Si vacancies has doubts, which its own record lists."]}, "run_times": ["r²SCAN relaxation of the perfect supercell, in our DFT code (96 atoms): 26 s on 16 vCPUs (AMD EPYC).", "r²SCAN single points at the full cutoff, on the fine mesh with a search for lower electronic states, and on the coarse mesh, in our DFT code, 9 runs (96 to 97 atoms): 649 to 2,926 s each on 16 vCPUs (AMD EPYC, Intel Xeon).", "single points in PBEsol, RPBE, optB86b-vdW, in our DFT code, 4 runs (96 to 97 atoms): 66 to 416 s each on 8 vCPUs (AMD EPYC, Intel Xeon).", "relaxations of a reference crystal or molecule in each functional, in our DFT code, 8 runs (1 to 8 atoms): 6 to 79 s each on 8 vCPUs (AMD EPYC).", "a search for single sites' forms with the learned potential PET-MAD-S 1.6, which only proposes structures, 2 runs (96 atoms): 84 to 85 s each on 4 vCPUs (AMD EPYC).", "r²SCAN relaxations of one site, in our DFT code, 2 runs (96 atoms): 33 to 38 s each on 8 vCPUs (AMD EPYC).", "a search for forms and paths with the learned potential PET-MAD-S 1.6, which only proposes structures (97 atoms): 2,001 s on 8 vCPUs (AMD EPYC).", "a stretch of the search for the lowest path, which is many r²SCAN relaxations and elastic bands, in our DFT code, 2 runs (97 atoms): 1,568 to 2,950 s each on 16 vCPUs (AMD EPYC, Intel Xeon)."]}